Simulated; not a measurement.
{"formula": "VS2", "space_group": "P6_3mc", "property": "a calculation that gave no result", "of": {"calculation": "a fit to the energies of spin orders", "settings": {"transition": "Curie"}}, "method": {"name": "a fit to the energies of spin orders, for the crystal as relaxed in r²SCAN+rVV10", "program": "The DFT code for the ground state"}, "notes": ["The remaining notes are on the crystal's structure and ground state.", "r²SCAN+rVV10 can choose the wrong magnetic order, or give one to a crystal that really has none."], "caution": "The crystal's structure or ground state is in some doubt; see the notes after the results.", "structure": {"cell": {"a": 3.176, "c": 24.196}, "sites": [["V", "2b", "1/3", "2/3", 0], ["V", "2b", "1/3", "2/3", 0.2492], ["S", "2a", 0, 0, 0.061], ["S", "2a", 0, 0, 0.4387], ["S", "2b", "1/3", "2/3", 0.6881], ["S", "2b", "1/3", "2/3", 0.8104]], "relaxed_in": "r²SCAN+rVV10", "starting_structure": "a calculated one from the Open Quantum Materials Database"}, "ground_state": {"method": "r²SCAN+rVV10", "program": "dft", "energy_above_hull_meV_per_atom": 13, "magnetic_order": "ferrimagnetic", "kind_of_order_is_decided_in_this_method": false}, "notes_on_the_results": {"notes": ["The calculation in r²SCAN+rVV10 gave no ordering temperature. The couplings were to be fitted to the energies of collinear orders. 11 runs were made, in cells of up to 24 atoms, of which 6 are left out, for moments that changed their sizes or directions. The k-meshes have 90 to 216 points. That leaves too few to fix the couplings, so there are no values. Spins that turn over or change size with their order don't follow a Heisenberg model.", "The remaining notes are on the crystal's structure and ground state.", "The crystal's relaxation began in space group C222_1 with 12 atoms in the primitive cell, and didn't keep that symmetry, though it ended within 0.03 Å of some that it had lacked.", "The magnetic order is undecided, since the lowest states are too close to rank with confidence. Its opposed V moments are equal, as in an antiferromagnet, and it counts as ferrimagnetic only because no symmetry relates their sites.", "Calculated moments can open a gap as narrow as this crystal's in one that is really a metal, as r²SCAN's do in TaSe₂, though a real gap may also be wider."]}, "run_times": {"this_calculation": ["r²SCAN+rVV10 single point, 15 runs (spin-polarised): from 20 s (12 atoms, 216 k-points) to 55 s (24 atoms, 90 k-points) on 16 vCPUs (AMD EPYC), summing to 8.2 min."]}}